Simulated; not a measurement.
{"step": "CH2CCCHCHC* → CHCCCHCHC* + H*", "face": "Rh(211)", "about": "Part of a network of reactions for the thermal atomic layer deposition of Rh on itself. The slab was cut from the crystal at rev-vdW-DF2's lattice (a = 3.811 Å), and is 8.4 Å thick, with its lowest 50% of atoms held. It has (111) terraces three atoms wide, between (100) steps. In rev-vdW-DF2's tests of this slab with Cl, CO and an adatom, a finer k-mesh than the energies' moved an energy of adsorption by up to 0.02 eV (1.3%), a wider cell (where the site was the same) by 0.006 eV (0.4%), and more held layers by 0.03 eV (1.7%), where the percentages are of those energies' mean size. The clean slab has no moment in rev-vdW-DF2, but r²SCAN+rVV10 has a magnetic state that is 2 meV an atom lower, which isn't used.", "method": "Plane-wave PAW DFT in our DFT code. rev-vdW-DF2 made the structures and vibrations, from starts that learned potentials proposed, and r²SCAN+rVV10, optB88-vdW and RPBE are single points on those structures. optB88-vdW is close kin to rev-vdW-DF2, so their agreement shows little, and RPBE has no dispersion, so it binds large fragments too weakly. A star marks what is adsorbed. Each fragment is alone in its cell on a clean face, where a film that grows is crowded and rough. Energies are electronic, with no zero-point energy unless they say so. The slab is Rh72, with its lowest 36 atoms held, in a cell of 1.07 nm² by 25 Å, with a dipole correction. Its k-mesh is 2×2 shifted for structures and 3×3 for energies, which are extrapolated from a Gaussian smearing of 0.2 eV. Each energy had a search for lower electronic states. rev-vdW-DF2's also tested for a magnet, and the other methods have spin only where it found one. Wavenumbers are with the slab held still, so by the reduced mass the stretch of a bond to one of its atoms is too low, by up to about half where that atom is much the lighter. Reactants and products are each at their lowest found, and apart, from runs that aren't among those timed here. Atoms count as bonded within 1.22 times the sum of their covalent radii plus 0.1 Å, and hollows of different stacking aren't told apart.", "search": "The learned potential PET-MAD began 18 scans and 40 guesses with the bonds half made, and refined the lowest, which it also tried at 24 other places. Another learned potential climbed from 32 copies of the lowest tops. DFT tried 3 of the lowest paths, and a lower one may exist. Moves between sites and conformers are taken to be faster than the step. One calculator jumped between all these structures, which is the likely cause of any warning on its trajectory's energy.", "known_errors": ["Against 15 barriers of small molecules on Ru, Rh, Ir and NiAl, derived from measurements (three are those of functionals that match molecular beams, one of them RPBE), the mean absolute error was 0.41 eV (46% of the mean size) in rev-vdW-DF2, 0.50 (55%) in r²SCAN+rVV10, 0.35 (39%) in optB88-vdW and 0.16 (18%) in RPBE. On average rev-vdW-DF2 put the 7 from the gas 0.56 eV (77%) too low, the 5 splittings on the surface 0.29 eV (31%) too low and the 3 recombinations 0.28 eV (22%) too high. In rev-vdW-DF2, 29 differences between them of over 0.2 eV (0.87 on average) were 58% off, and 86% had the right sign. So rev-vdW-DF2 missed our pass mark (0.2 eV and 25%, with differences under 50% off and 85% right in sign). RPBE met it. Trends between faces are barely tested. No measured case had a halogen, a precursor or a large ligand, or was on Mo or a silicide.", "A random 162 steps were searched again on PET-MAD alone, about three times as hard and from another seed. In rev-vdW-DF2 its top was over 0.1 eV lower (about 14% of a typical barrier) in 24, and that much higher in 11. Only 10 of the lower ones were converged saddles that lead to the products, and those were at most 0.5 eV lower.", "As a test of the program alone, VASP made r²SCAN+rVV10 single points on the same structures for 1099 steps of smaller fragments without spin. Its barriers differed from our DFT code's by a mean 0.004 eV (0.6% of their mean size), and by at most 0.03."], "outcome": "The top is a saddle that was converged on DFT's forces, with a negative curvature along its mode. DFT relaxations from its two sides gave the structures before and after it. Those could stop at 0.05 eV/Å, so either may be a shelf and no true minimum.", "top_above_the_reactants_eV": {"rev-vdW-DF2": 0.67, "r²SCAN+rVV10": 0.69, "optB88-vdW": 0.75, "RPBE": 0.86, "range": "0.19 eV, 26% of their mean size (0.08 eV without RPBE)"}, "reaction_energy_eV": {"rev-vdW-DF2": -0.05, "r²SCAN+rVV10": -0.08, "optB88-vdW": -0.05, "RPBE": -0.15, "range": "0.10 eV, of values near zero (0.03 eV without RPBE)", "signs": "agree"}, "rates": {"about": "By transition-state theory, at kT/h over the highest in free energy of the top and the two sides, with no tunnelling, diffusion or count of equivalent paths. Where two fragments meet, a constant is per site, and is to be multiplied by both coverages. The adsorbate's atoms vibrate harmonically on a rigid slab, with imaginary modes and those under 50 cm⁻¹ raised to that, which understates the entropy of what is loosely bound.", "°C": [200, 300, 400], "forward": {"rev-vdW-DF2_zero_point_change_to_the_top_eV": -0.2, "rev-vdW-DF2_prefactor_over_the_top_at_300_°C_per_s": "7.7e+12", "log10_rate_constant_per_s": {"rev-vdW-DF2": [7.8, 8.8, 9.5], "r²SCAN+rVV10": [7.6, 8.6, 9.3], "optB88-vdW": [6.9, 8.0, 8.8], "RPBE": [5.8, 7.1, 8.0], "range": [2.0, 1.7, 1.5], "range_without_RPBE": [0.9, 0.8, 0.7]}}, "backward": {"rev-vdW-DF2_zero_point_change_to_the_top_eV": -0.04, "rev-vdW-DF2_prefactor_over_the_top_at_300_°C_per_s": "3.1e+12", "log10_rate_constant_per_s": {"rev-vdW-DF2": [5.3, 6.6, 7.5], "r²SCAN+rVV10": [4.7, 6.1, 7.1], "optB88-vdW": [4.4, 5.8, 6.8], "RPBE": [2.2, 4.0, 5.3], "range": [3.1, 2.6, 2.2], "range_without_RPBE": [0.9, 0.8, 0.7]}}}, "in_rev-vdW-DF2": {"apart": {"CH2CCCHCHC*": "C to 3 Rh; C to 1 Rh (×3); C to 2 Rh (×2)", "CHCCCHCHC*": "C to 3 Rh (×2); C to 1 Rh; C to 2 Rh (×2)", "H*": "H to 2 Rh"}, "along_the_path": {"before": {"eV_against_the_top_on_the_structures_mesh": -0.27, "parting_C8–H10_Å": 1.14, "bonded": "C to 3 Rh (×2); C to 1 Rh (×2); C to 2 Rh (×2)"}, "top": {"eV_against_the_top_on_the_structures_mesh": 0.0, "parting_C8–H10_Å": 1.52, "bonded": "C to 3 Rh (×2); C to 1 Rh (×2); C to 2 Rh (×2); H to 2 Rh"}, "after": {"eV_against_the_top_on_the_structures_mesh": -0.5, "parting_C8–H10_Å": 3.15, "bonded": "C to 3 Rh (×2); C to 1 Rh (×2); C to 2 Rh (×2); H to 3 Rh"}}, "at_the_top": {"bonds_to_the_slab_Å": {"C1–Rh(s)": [1.99, 2.0, 2.03], "C2–Rh(s)": [2.2], "C4–Rh(s)": [2.37], "C6–Rh(s)": [2.1, 2.13], "C7–Rh(s)": [1.99, 2.28, 2.5], "C8–Rh(s)": [2.11, 2.15], "H10–Rh(s)": [1.74, 2.01]}, "own_bonds_Å": {"C1–C2": 1.47, "C2–C4": 1.47, "C4–C6": 1.46, "C6–C7": 1.41, "C7–C8": 1.45}, "bader_charge_e": -0.87, "bader_charges_e": {"C1": -0.32, "C2": -0.08, "C4": -0.08, "C6": -0.17, "C7": -0.18, "C8": -0.2}, "work_function_eV": {"clean": 5.15, "with_it": 4.71}, "d_band_centre_of_the_bonded_atoms_when_clean_eV": -1.78, "largest_move_of_a_slab_atom_Å": 0.33, "wavenumbers_cm-1": "865i 186 271 297 330 350 376 409 430 473 513 517 613 661 722 762 796 831 898 983 1035 1051 1073 1215 1252 1381 1415 2989 3002 3024", "structure_Å": "C1 0.00 0.00 0.27; C2 -0.49 -1.05 1.18; H3 -1.15 -0.77 2.01; C4 0.50 -2.12 1.35; H5 0.57 -2.61 2.32; C6 1.71 -1.88 0.57; C7 2.88 -2.66 0.46; C8 3.22 -4.05 0.72; H9 3.98 -4.25 1.48; H10 1.84 -4.57 1.12; Rh(s) -0.51 -0.75 -1.52; Rh(s) -0.16 1.79 -0.57; Rh(s) 1.91 -0.01 -0.42; Rh(s) -1.82 -2.38 0.04; Rh(s) 0.17 -4.11 0.10; Rh(s) 1.64 -2.47 -1.44; Rh(s) 3.78 -4.18 -1.32; Rh(s) 4.15 -1.59 -0.63; Rh(s) 2.30 -5.88 0.07"}}, "run_times": ["a search for a fragment's poses with the learned potential PET-MAD (82 atoms): 533 s on 16 vCPUs (AMD EPYC).", "a search for a step's saddles with the learned potential PET-MAD (82 atoms): 368 s on 16 vCPUs (AMD EPYC).", "rev-vdW-DF2 search for a saddle and its ends in our DFT code, with the learned potential PET-MAD choosing the steps (82 atoms): 2,296 s on 16 vCPUs (Intel Xeon).", "rev-vdW-DF2 relaxation of a slab in our DFT code (72 atoms): 34 s on 16 vCPUs (AMD EPYC).", "rev-vdW-DF2 single point on a slab in our DFT code, with a search for lower electronic states, 3 runs (72 to 82 atoms): 25 to 658 s each on 16 vCPUs (AMD EPYC, Intel Xeon).", "r²SCAN+rVV10 single point on a slab in our DFT code, with a search for lower electronic states, 2 runs (72 to 82 atoms): 122 to 307 s each on 16 vCPUs (AMD EPYC).", "optB88-vdW single point on a slab in our DFT code, with a search for lower electronic states, 2 runs (72 to 82 atoms): 38 to 63 s each on 16 vCPUs (AMD EPYC).", "RPBE single point on a slab in our DFT code, with a search for lower electronic states, 2 runs (72 to 82 atoms): 29 to 101 s each on 16 vCPUs (AMD EPYC, Intel Xeon).", "searches for saddles and their ends with a learned potential, and not DFT (82 atoms): 26 s on one shared H100.", "rev-vdW-DF2 force constants of an adsorbate by finite differences in our DFT code, 2 runs (82 atoms): 611 to 805 s each on 16 vCPUs (AMD EPYC)."]}